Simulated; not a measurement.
{"property": "capture of carriers at a defect's level", "host": "monoclinic HfO₂", "formula": "HfO2", "space_group": "P2_1/c", "defect": "Sr on a site of Hf next to an interstitial Li", "symbol": "Sr_Hf–Li_i", "level": "(+2/+1)", "series": ["Capture at the levels of Sr_Hf–Li_i in monoclinic HfO₂", "Capture at the (+2/+1) level of Sr_Hf in monoclinic HfO₂, alone and with a neighbouring defect", "Capture at the (+2/+1) level of Li_i in monoclinic HfO₂, alone and with a neighbouring defect"], "method": "Every value is calculated by DFT, and not measured, in our plane-wave PAW DFT code. Each is under its method's name: the screened hybrid HSE06; DD-r²SCAN, which is r²SCAN with a share of 1/ε∞ = 0.22 of unscreened exact exchange; the middle-range hybrid HISS; or plain r²SCAN, whose gap is too narrow. The cell has 144 sites, on r²SCAN's lattice, with one mean-value k-point and smooth cutoffs centred on 510 eV (HSE06 and HISS) and 540 eV (DD-r²SCAN and r²SCAN). Each charge's start came from a search of many sites, shapes and spins in r²SCAN and HSE06, on an earlier build. HSE06 relaxed those starts. To find two states that a downhill path joins, one charge's structure is then given the other charge and relaxed. Each method relaxed both states at those spins, and followed each along the line through the minima, with closed shells kept unpolarised. Lower electronic states were searched for at both minima's structures, and not at the other points. The points take a looser SCF tolerance than the default, which moved a test's energy by under 0.2 meV. Where the carrier leaves its orbital on the defect, the difference of the two curves is extended as a straight line. Levels have Kumagai and Oba's correction (Phys. Rev. B 89, 195205), and count from that method's own band edges. The ions beyond the cell are added, as a second vibration that a point charge displaces, to the relaxation energies, Huang–Rhys factors, light, barriers and cross-sections. Cross-sections follow Alkauskas, Yan and Van de Walle (Phys. Rev. B 90, 075202), on each method's anharmonic curves. All take HSE06's electron–phonon coupling with the bands within 26 meV of the edge, uncorrected for the cell's charge, and a point charge's Sommerfeld factor at HSE06's harmonic mean mass. That analysis is by our own code. There is no spin–orbit coupling, dispersion term, vibrational entropy or narrowing of the gap by vibrations.", "lab_check": {"result": "This kind missed most of the marks that were set before it was compared with measurements. Only its levels passed. The figures are HSE06's, mostly for Si, Ge and GaN, and no gate oxide or silicon nitride was checked.", "levels": "Passed in HSE06 and DD-r²SCAN, and missed in the other two. 55 of 57 were found, and missed by 0.13 eV on average (10% of the gap), and by up to 0.67. DD-r²SCAN's missed by 0.13, HISS's by 0.18 and r²SCAN's by 0.28. Differences within a host missed by 0.14 eV, which is 90% of their mean size, though those over 0.2 eV had the right sign in 93% of pairs. The only three in oxides (Ga₂O₃ and ZnO) were all about 0.4 eV too shallow (34 to 71% of their depth). HSE06's gaps of GaN and AlN are 8% too narrow, and the other hybrids' 5 to 16% too wide. Oxides' gaps may be further off.", "relaxation_energies": "Missed. 20 were too large by 0.17 eV on average (53% of the measured mean), as an offset and not a factor, and the other hybrids' were larger still. In GaN about 0.07 eV of that comes from how the measured ones are defined. Changes within a host were good to 28%, and those over 0.1 eV had the right sign in 96% of pairs. Ten phonon energies were 37% too low, largely as they leave out the ions beyond the cell.", "light": "Missed. All 16 energies were too low, by 0.45 eV on average (17%; DD-r²SCAN's missed by 12% and HISS's by 11%) and by up to 1.3 in ZnO, though changes over 0.2 eV within a host all had the right sign. Ten widths in GaN were within 11% on average, but their order was unreliable.", "cross_sections": "Missed badly. 30 of 44 got a value. The 16 that release under three times their relaxation energy were off by a median factor of 10, and by up to 10⁵. The other 14 were off by a median factor of about 6,000, and by up to 10¹⁰ or more, nearly all too low, as were all 7 at attractive centres.", "barriers": "Missed. The cross-sections' own had a value for only 11, which missed by 0.02 eV on average, or as much as their size. Of the 16 classical barriers on the curves, 8 were under 0.1 eV, and the rest were 0.12 to 2.3 eV. So a high barrier or a small cross-section here doesn't show that the real capture is slow."}, "known_error": "A random sample, of 69 levels of 25 defects, was repeated in HSE06 in a cell about twice as large, at one k-point. In gaps over 2 eV the levels moved by 0.3% of the gap on average, the relaxation energies by 1.5% of their mean and the barriers by 5% of theirs. In narrower gaps those were 1.3%, 7% and 27%, the last mostly in a few cases. Cross-sections typically moved under twofold, but at worst by over 10⁵ (in Ge). By the later, fuller set of those repeats, about one in nine distances between the minima, and one in seven Huang–Rhys factors, moved by 10% or more. Searching 26 crossings in all coordinates changed their barriers by about 20% of their mean, and lowered 5 by over 0.1 eV. In a small cell, VASP's HSE06 repeated 172 sums of the two relaxation energies to 0.3% of their mean in the wider gaps, and to 0.5% in the narrower. In one more it ended in another electronic state, and was 55% higher. A barrier that rests on an extended curve is rough. Searching 61 defects again, with three times the random moves, found a lower state at 7 of their 183 stable charges (4%).", "definitions": "Q is the mass-weighted distance along the straight line from the higher charge's minimum (x = 0) to the lower's (x = 1). A charge's relaxation energy is its energy at the other's structure above its own minimum. Its phonon energy is from the cell's curvature along Q about that minimum, and its Huang–Rhys factor counts the phonons in its relaxation. A barrier on the curves is the least classical energy at which the two states meet, with the carrier at its band's edge. Tunnelling or a crossing off the line can make a real activation energy far lower, and a repulsive centre's field adds to it. Marcus's is (released − λ)²/4λ, for the mean relaxation energy λ, where the two are within twofold. A capture is inverted if it releases more than the final charge's relaxation energy. Light's energies are vertical ones, between the level and that band's edge. They're given where they lie in the gap and both charges keep the carrier on the defect, and don't show that it glows. A width is at half height, for a Gaussian. It takes one vibration along the line for all those in the cell, and so is narrower than they would give wherever soft and stiff ones both take part. A cross-section is for direct capture by many phonons alone, into one final structure, and is the coefficient over √(3kT/m), with the density-of-states mass. It leaves out capture through excited or hydrogen-like states, other vibrations, Auger capture and light, so a real one can be far larger. The carrier is taken to be in its band, though many oxides trap holes by themselves. A host's atom between the sites, with an empty site beside it, has sometimes just swung aside by about 1 Å, with its bonds whole. A small v is a vacancy.", "notes_with_values_in_HSE06_unless_they_name_another_method": ["In this host HSE06 traps a hole with no defect, about 0.11 eV from its band's edge. So a defect binds one only by as much as its level is deeper than that.", "Some of these results are doubtful; see the notes after them."], "band_gap_eV": {"HSE06": 5.72, "DD-r²SCAN": 6.58, "HISS": 6.58, "r²SCAN": 4.59}, "level_above_valence_band_eV": {"HSE06": 0.32, "DD-r²SCAN": 0.8, "HISS": 0.85}, "distance_between_the_minima_u½Å": {"HSE06": 3.34, "DD-r²SCAN": 3.41, "HISS": 3.43}, "longest_move_of_an_atom_Å": {"HSE06": 0.3, "DD-r²SCAN": 0.27, "HISS": 0.26}, "part_of_each_relaxation_energy_from_ions_beyond_the_cell_eV": 0.28, "states": [{"charge": 2, "net_spin_μB": 1, "structure_in_HSE06": "One O lies between the sites, with 1 O at 1.44 Å, 1 Li at 1.87 Å, 1 Hf at 2.09 Å and 1 Sr at 2.56 Å. One Sr lies on a 7-fold site of Hf, with 7 O at 2.29 to 2.56 Å. One Li lies between the sites, with 5 O at 1.81 to 2.18 Å and 4 Hf at 2.60 to 2.81 Å. A 3-fold site of O is empty, 1.49 Å from the O, 1.88 Å from the Sr and 2.63 Å from the Li.", "relaxation_is_a_rough_one_from_an_extended_curve_in": "HSE06 and DD-r²SCAN", "relaxation_energy_eV": {"HSE06": 1.17, "DD-r²SCAN": 1.21, "HISS": 1.35}, "phonon_energy_meV": {"HSE06": 27, "DD-r²SCAN": 28, "HISS": 29}, "Huang_Rhys_factor": {"HSE06": 36.0, "DD-r²SCAN": 37.0, "HISS": 41.0}}, {"charge": 1, "net_spin_μB": 0, "structure_in_HSE06": "One O lies between the sites, with 1 O at 1.44 Å, 1 Li at 1.87 Å, 1 Hf at 2.09 Å and 1 Sr at 2.59 Å. One Sr lies on a 7-fold site of Hf, with 7 O at 2.27 to 2.59 Å. One Li lies between the sites, with 5 O at 1.80 to 2.16 Å and 4 Hf at 2.60 to 2.80 Å. A 3-fold site of O is empty, 1.49 Å from the O, 1.85 Å from the Sr and 2.65 Å from the Li.", "relaxation_energy_eV": {"HSE06": 1.36, "DD-r²SCAN": 1.43, "HISS": 1.5}, "phonon_energy_meV": {"HSE06": 29, "DD-r²SCAN": 29, "HISS": 30}, "Huang_Rhys_factor": {"HSE06": 41.0, "DD-r²SCAN": 43.0, "HISS": 44.0}}], "electron_capture": {"reaction": "Sr_Hf–Li_i(+2) + e⁻ → Sr_Hf–Li_i(+1)", "centre": "attractive", "energy_released_eV": {"HSE06": 5.4, "DD-r²SCAN": 5.78, "HISS": 5.72}, "barrier_on_the_curves_eV": {"HSE06": "over 2.5", "DD-r²SCAN": "over 2.5", "HISS": "over 2.5"}, "Marcus's_barrier_eV": {"HSE06": "over 2.5", "DD-r²SCAN": "over 2.5", "HISS": "over 2.5"}, "emitted_light_eV": {"HSE06": 4.04, "DD-r²SCAN": 4.35, "HISS": 4.22}, "its_width_at_0_K_eV": {"HSE06": 0.55, "DD-r²SCAN": 0.56, "HISS": 0.57}, "doubts_on_the_cross_section": "In HSE06 the capture releases over three times its relaxation energy, where one vibration gives far too little, and other routes usually take over. An attractive centre often captures much faster through its hydrogen-like states.", "direct_multiphonon_cross_section_at_300_K_cm²": {"HSE06": "under 1e-24", "DD-r²SCAN": "under 1e-24", "HISS": "under 1e-24"}, "in_HSE06": {"coupling_eV_per_u½Å": 0.0049, "coupling_taken_at": "Sr_Hf–Li_i(+2)", "Sommerfeld_factor_at_300_K": 21.0}}, "hole_capture": {"reaction": "Sr_Hf–Li_i(+1) + h⁺ → Sr_Hf–Li_i(+2)", "centre": "repulsive", "energy_released_eV": {"HSE06": 0.32, "DD-r²SCAN": 0.8, "HISS": 0.85}, "barrier_rests_on_an_extended_curve_in": "HSE06, DD-r²SCAN and HISS", "barrier_on_the_curves_eV": {"DD-r²SCAN": 0.04, "HISS": 0.06}, "Marcus's_barrier_eV": {"HSE06": 0.18, "DD-r²SCAN": 0.05, "HISS": 0.06}, "absorbed_light_that_frees_the_carrier_eV": {"HSE06": 1.68, "DD-r²SCAN": 2.23, "HISS": 2.35}, "direct_multiphonon_cross_section_at_300_K_cm²": {"HSE06": 1.1e-19, "DD-r²SCAN": 1.5e-17, "HISS": 7.4e-18}, "its_range_among_the_hybrids_in_decades": 2.1, "in_HSE06": {"coupling_eV_per_u½Å": 0.035, "coupling_taken_at": "Sr_Hf–Li_i(+2)", "Sommerfeld_factor_at_300_K": 0.0014, "coefficient_at_300_K_cm³_per_s": 7.4e-13, "cross_section_cm²": {"150 K": 6.2e-22, "450 K": 1.2e-18}, "its_activation_energy_near_300_K_eV": 0.17}}, "agreement_between_methods": {"the_level_lies": {"in the gap's lower half": "HSE06, DD-r²SCAN and HISS"}, "the_lower_barrier_on_the_curves_is": {"the hole's": "HSE06, DD-r²SCAN and HISS"}, "the_electron's_capture_is": {"inverted": "HSE06, DD-r²SCAN and HISS"}, "the_hole's_capture_is": {"not inverted": "HSE06, DD-r²SCAN and HISS"}, "range_of_λ_among_the_hybrids_as_percent_of_its_mean": 12}, "atoms_in_HSE06": {"orbital_that_takes_the_carrier": "By Löwdin's projections at x = 0.5 and one k-point, which can make like atoms differ, it has 62% on O9 (mostly p), 8% on O11 (mostly p) and 6% on O14 (mostly p), and 6% on the half of the atoms that is furthest from the defect.", "bonds_and_near_distances_that_change_most_Å_from_+2_to_+1": ["Hf3–O9 2.186 → 2.035", "Hf4–O9 2.088 → 1.947", "Hf4–O16 2.071 → 2.172", "Hf4–O15 2.186 → 2.285", "Hf3–O13 2.217 → 2.302", "Hf3–O12 2.094 → 2.171"], "columns": "atom | place at x = 0, in Å from the defect's middle | move to x = 1, in Å | moments at x = 0 and 1, in μB | Bader charges likewise", "nearest_atoms": ["O1 | -0.02 -0.74 -0.32 | 0.01 0.00 0.00 | 0.00 0.00 | -0.73 -0.73", "Sr1 | -1.20 1.51 -0.60 | 0.06 0.05 -0.03 | 0.01 0.00 | 1.61 1.60", "Li1 | 0.77 -1.43 1.23 | 0.01 -0.02 0.00 | 0.00 0.00 | 0.86 0.86", "O2 | -0.07 -1.85 -1.24 | 0.00 0.00 0.00 | 0.00 0.00 | -0.77 -0.77", "O3 | 0.01 -0.14 2.26 | 0.01 -0.03 0.01 | 0.00 0.00 | -1.42 -1.42", "O4 | -0.50 -2.78 1.32 | 0.00 -0.01 0.00 | 0.00 0.00 | -1.40 -1.40", "O5 | 2.29 -2.30 0.36 | 0.00 -0.01 0.00 | 0.00 0.00 | -1.44 -1.44", "Hf1 | 1.87 -0.90 -1.19 | 0.01 -0.01 0.00 | 0.00 0.00 | 2.70 2.70", "O6 | 1.80 -2.37 2.91 | 0.00 0.01 -0.01 | 0.00 0.00 | -1.43 -1.43", "O7 | 2.49 0.27 0.51 | 0.01 -0.02 0.01 | 0.00 0.00 | -1.44 -1.44", "O8 | -2.07 0.08 -2.16 | 0.02 0.02 0.00 | 0.00 0.00 | -1.39 -1.39", "O9 | 0.16 3.18 -1.47 | -0.18 0.21 0.11 | 0.76 0.00 | -0.84 -1.35", "O10 | -0.37 2.48 1.38 | -0.05 -0.08 0.10 | 0.02 0.00 | -1.34 -1.34", "Hf2 | 1.27 1.47 1.77 | 0.00 -0.01 0.01 | 0.00 0.00 | 2.72 2.71", "Hf3 | -0.85 3.93 -3.26 | 0.06 -0.04 0.08 | 0.00 0.00 | 2.77 2.77", "O11 | 0.37 2.44 -3.90 | -0.01 -0.04 -0.05 | 0.08 0.00 | -1.32 -1.36", "Hf4 | 1.77 4.44 -1.02 | -0.13 -0.06 -0.03 | 0.01 0.00 | 2.75 2.75", "O12 | -1.49 5.38 -4.63 | 0.01 -0.01 0.01 | 0.00 0.00 | -1.40 -1.41", "O13 | -1.94 2.87 -4.87 | -0.01 -0.02 0.00 | 0.00 0.00 | -1.40 -1.40", "O14 | 0.43 5.76 -0.28 | 0.06 0.14 -0.03 | 0.03 0.00 | -1.34 -1.36", "O15 | 2.79 5.43 0.63 | -0.01 -0.02 0.01 | 0.00 0.00 | -1.41 -1.41", "O16 | 3.25 5.50 -2.00 | -0.02 -0.01 -0.01 | 0.00 0.00 | -1.39 -1.41"]}, "curves_in_HSE06": {"columns": "x | Q in u½Å | the cell's energy in eV above its own minimum, of Sr_Hf–Li_i(+2) | of Sr_Hf–Li_i(+1). Brackets mark a point that the curve leaves out, as one charge's electrons are changing their state there or before it, and a dash one that wasn't obtained.", "points": ["-1.57 | -5.23 | 2.596 | 6.707", "-1.15 | -3.85 | 1.401 | 4.828", "-0.76 | -2.55 | 0.607 | 3.293", "-0.39 | -1.31 | 0.156 | 2.072", "0.00 | 0.00 | 0.000 | 1.081", "0.25 | 0.83 | 0.058 | 0.610", "0.50 | 1.67 | 0.218 | 0.272", "0.75 | 2.50 | (0.424) | 0.068", "1.00 | 3.34 | (0.511) | 0.000", "1.36 | 4.54 | (0.640) | 0.139", "1.75 | 5.83 | (1.069) | 0.597", "2.15 | 7.16 | (1.834) | 1.395", "2.57 | 8.59 | (2.996) | 2.595"]}, "host_crystal": {"primitive_cell_Å": ["5.1136 0.0000 -0.0068", "0.0000 5.1816 0.0000", "-0.8647 0.0000 5.2237"], "supercell_matrix": [[-1, 2, -1], [1, 2, 1], [2, -1, -1]], "nearest_image_Å": 12.4, "means_over_directions_in_r²SCAN": {"optical_permittivity": 4.55, "static_permittivity": 17.6, "mean_longitudinal_optical_phonon_meV": 83}, "masses_of_one_band_and_valley_in_HSE06": {"electron": {"density_of_states": 1.6, "harmonic_mean": 1.3}, "hole": {"density_of_states": 3.1, "harmonic_mean": 2.7}}}, "notes_on_the_results": {"notes_with_values_in_HSE06_unless_they_name_another_method": ["In HSE06 and HISS the carrier changes its orbital on the defect between the minima. The curves keep to one orbital, so barriers beyond that change are less sure.", "In r²SCAN a carrier spread over the cell on relaxing, so there are no values.", "With no defect, this host traps two holes in HSE06 as an O–O bond, and this level is little deeper than that, if at all. "]}, "run_times": ["HSE06 relaxation and search for lower electronic states in our DFT code, 3 runs (145 atoms): 31 to 42 s each on one H100.", "HSE06 in our DFT code: both charges' relaxations, the points of both curves, and the searches for lower electronic states (145 atoms): 256 s on one H100.", "HSE06 relaxation of the perfect supercell, and band edges in the primitive cell, in our DFT code (144 atoms): 19 s on one H200.", "HSE06 electron–phonon couplings with the band edges in our DFT code (145 atoms): 126 s on one H100.", "DD-r²SCAN in our DFT code: both charges' relaxations, the points of both curves, and the searches for lower electronic states (145 atoms): 344 s on one H100.", "DD-r²SCAN relaxation of the perfect supercell, and band edges in the primitive cell, in our DFT code (144 atoms): 17 s on one H200.", "HISS in our DFT code: both charges' relaxations, the points of both curves, and the searches for lower electronic states (145 atoms): 370 s on one H100.", "HISS relaxation of the perfect supercell, and band edges in the primitive cell, in our DFT code (144 atoms): 49 s on one H200.", "r²SCAN in our DFT code: both charges' relaxations, the points of both curves, and the searches for lower electronic states (145 atoms): 1,310 s on 32 vCPUs (AMD EPYC 9755).", "r²SCAN relaxation of the perfect supercell, and band edges in the primitive cell, in our DFT code (144 atoms): 20 s on 32 vCPUs (AMD EPYC)."]}